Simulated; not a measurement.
{"formula": "Y3Ga5O12", "space_group": "Ia-3d", "property": "the elastic constants, and the bulk, shear and Young's moduli", "method": {"name": "small strains, starting from the crystal as relaxed in BEEF-vdW", "program": "VASP 6.6.1", "run_in": "BEEF-vdW", "as_run": ["VASP strained the relaxed crystal, in BEEF-vdW."], "in_general": "The cell is strained slightly along each independent direction, its atoms are relaxed, and the elastic constants are read from the stresses, in the ground state's own method and magnetic order. The moduli are Hill's means for a dense polycrystal at 0 K. They say how a perfect crystal gives at first, and nothing of when it yields or breaks. Our DFT code, VASP or ABINIT gives the forces and stresses, and our own scripts fit the constants to them. Outside our DFT code they also relax the atoms, and they correct VASP's stress for its cutoff."}, "notes": ["VASP strained the relaxed crystal, in BEEF-vdW."], "values": {"bulk_modulus_in_GPa": 150, "shear_modulus_in_GPa": 80, "Young's_modulus_in_GPa": 204}, "structure": {"cell": {"a": 12.46}, "sites": [["Y", "24c", 0.125, 0, 0.25], ["Ga", "16a", 0, 0, 0], ["Ga", "24d", 0.375, 0, 0.25], ["O", "96h", 0.0267, 0.0556, 0.6506]], "relaxed_in": "BEEF-vdW", "starting_structure": "a measured one from the Crystallography Open Database"}, "notes_on_the_results": {"notes": ["Elastic constants in GPa (atoms relaxed under strains of about 1%): C₁₁ = 247, C₁₂ = 101, C₄₄ = 85.4.", "A polycrystal, by Hill's mean: bulk modulus 150 GPa, shear modulus 80.2 GPa, Young's modulus 204 GPa, Poisson's ratio 0.27."]}, "run_times": {"this_calculation": ["The learned potential PET-OMat, finite-difference Hessian to precondition DFT's relaxation, 2 runs (80 atoms): 37 to 38 s each on 4 vCPUs (AMD EPYC).", "VASP, BEEF-vdW relaxation in a fixed cell for the elastic constants, 2 runs (80 atoms, 3×3×3 k-mesh, 3 steps): 45 to 85 min each on 32 vCPUs (AMD EPYC).", "Together these used 70 vCPU-hours."]}}